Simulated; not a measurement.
{"formula": "YSc2S", "space_group": "R3m", "property": "optical response and colour of a metal", "method": {"name": "r²SCAN", "program": "dft", "known_error": "In our tests on 21 metals, its reflectance near 633 nm missed the measured one by 4 percentage points in the median, but by 19 to 28 in copper, TiN and AuAl₂, and in an earlier test by 38 in VN."}, "notes": ["The spectrum is that of independent particles, without local fields or spin–orbit coupling. The free electrons' damping isn't calculated, but taken as 0.1 eV. The transitions between bands are smeared by 0.1 eV, and their lifetimes, which would smooth peaks and dips, are left out.", "A reflectance is a flat surface's at normal incidence, and the colour is that of its mirror reflection in daylight. They and ε are means over polarisations. The film is free-standing and has that mean ε, and the sunlight is AM1.5G. The sphere is far smaller than the wavelength, and a value for a range is a mean over photon energy.", "These are the figures of the magnetic order that is given, and can change much with that order. The plasma energy and colour can be far off if the moments are false.", "The lowest plasmon is taken as the first energy at which ε₁ rises through zero with an ε₂ under 2, or under 5 if that zero is sharp. The strongest peak of energy loss can lie far higher. Over 8 eV ε₁ often grazes zero, so the plasmon can be many eV wide, and another zero could have counted. Its energy hasn't been tested against measurement.", "The remaining notes are on the crystal's structure and ground state.", "r²SCAN can give a metal moments that are too large, or that the real one lacks, and can choose the wrong order."], "caution": "The crystal's structure or ground state is in some doubt; see the notes after the results.", "values": {"unscreened_plasma_energy_of_free_electrons_eV": 1.85, "least_unscreened_plasma_energy_over_polarisations_eV": 1.61, "polarisation_of_plasmon_and_onset": "across c", "lowest_plasmon_eV": 12.47, "interband_onset_eV": null, "reflectance_percent": {"450 nm": 47, "550 nm": 51, "633 nm": 54, "650 nm": 55}, "permittivity_at_633_nm": {"ε1": -3.5, "ε2": 16}, "interband_ε2": {"0.5 eV": 60, "0.75 eV": 40, "1 eV": 24, "1.25 eV": 23, "1.5 eV": 22, "2 eV": 15, "3 eV": 7.3, "5 eV": 4.8}, "plasmonic_quality_−ε1/ε2_at_633_nm": 0.22, "colour_CIELAB": {"L*": 77, "a*": -1, "b*": 4, "C*": 4}, "sunlight_absorbed_by_an_opaque_piece_percent": 46, "daylight_through_a_10_nm_film_percent": 32, "width_of_hyperbolic_range_eV": 0.0, "absorption_of_a_small_sphere_in_water_um2_per_um3": {"400 to 700 nm": 25, "700 to 1350 nm": 5.8}, "mean_interband_ε2_from_800_to_2500_nm": 31}, "structure": {"cell": {"a": 3.562, "c": 25.996}, "sites": [["Y", "3a", 0, 0, 0], ["Sc", "3a", 0, 0, 0.2246], ["Sc", "3a", 0, 0, 0.4419], ["S", "3a", 0, 0, 0.8336]], "relaxed_in": "r²SCAN", "starting_structure": "a calculated one from the Alexandria database"}, "ground_state": {"method": "r²SCAN", "program": "dft", "energy_above_hull_meV_per_atom": 103, "magnetic_order": "ferromagnetic", "kind_of_order_is_decided_in_this_method": false}, "notes_on_the_results": {"notes": ["The free electrons' plasma energy is 1.85 eV (2.0 across c and 1.6 along c). The plasmon is given for light polarised across c, where the crystal conducts best. That polarisation's ε₁ first rises through zero at 0.20 eV, but with an ε₂ of 71 that is too damped to count as a plasmon. The lowest zero that is sharp, or has little loss, is the plasmon at 12.47 eV. By axis, the lowest plasmons are: none under 8 eV (a zero at 0.20 eV is too damped) across c and 4.85 eV (a zero at 0.10 eV is too damped) along c.", "Up to 8 eV, the mean ε₂ of the transitions between bands has a local peak of 5.7 at 5.3 eV. For light polarised across c, the ε₂ of the transitions between bands is already over 1 at 0.3 eV, the lowest energy that is looked at, so no onset is given. A clear window, in which it stays under 1 just above the plasmon, is looked for only where the plasmon lies under 5 eV.", "At 633 nm, depending on the polarisation, it reflects 58% across c and 48% along c, a contrast of 9 points by the unrounded values.", "Between 0.5 and 5 eV, a small sphere of it in water absorbs with its most prominent peak at 4.67 eV, where its cross-section for each volume is 71 μm² per μm³ and ε is −1.3 + 4.0i for the polarisation that absorbs most. The sphere's plasmon needs ε₁ near −3.5 and a small ε₂.", "From 0.91 eV to 1.81 eV, ε₁ is negative for one polarisation and positive for another, and that is the widest of several such stretches. But to count as hyperbolic it has to be larger in size than ε₂ in both, and no such range is 0.05 eV wide. Within that stretch it comes nearest at 1.36 eV, where ε is 8.8 + 22i across c and −7.8 + 23i along c.", "The remaining notes are on the crystal's structure and ground state.", "The magnetic order is undecided, since the lowest states are too close to rank with confidence."]}, "run_times": {"this_property": ["r²SCAN single point with independent-particle optics (4 atoms, 3,136 k-points, 64 bands, k·p interpolation between the k-points, spin-polarised): 1.7 min on 16 vCPUs (Intel Xeon)."]}}